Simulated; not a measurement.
{"formula": "AcOBr", "space_group": "P4/nmm", "property": "phonon spectrum", "method": {"name": "harmonic phonons by finite displacements in r²SCAN", "program": "The DFT code for the forces and phonopy 4.13 for the interpolation, with our own scripts for the force constants and sums", "known_error": "In our tests of r²SCAN on insulators without moments, the highest optical frequency at Γ, without any longitudinal shift, was typically 1.3% from the measured one (91 crystals) and the entropy at 298 K 1.2% (62), with nine in ten within about 6 and 4%, but one soft polar mode was 30% too low."}, "notes": ["The force constants are from frozen waves at 10 distinct wavevectors, on a superlattice that is at least 17 Å across.", "The LO–TO splitting is from Born charges and ε∞ found by perturbation theory with r²SCAN.", "The optical frequencies at Γ are without the shift of the longitudinal modes.", "The sums over the modes are given whether or not the crystal survives to each temperature, and leave out anharmonicity and thermal expansion.", "An instability between the calculated wavevectors could be missed, as could a weak one to a uniform strain.", "The Debye temperature is that of a Debye spectrum with the same mean frequency, and can lie far from the usual one, which rests on the sound waves.", "The dispersion's lines are in the reciprocal axes of the conventional cell, and run from Γ up to the wave that doubles the primitive cell. A point with * is interpolated, which is least sure for the lowest branches, and can make a real mode imaginary. At ζ = 0 the longitudinal modes have their shift for that direction.", "The vibrations are calculated without spin–orbit coupling, which can shift them with such heavy atoms.", "The remaining notes are on the crystal's structure and ground state.", "The gap in r²SCAN is typically 20 to 30% too narrow, by our tests.", "With spin–orbit coupling a gap in r²SCAN is usually too narrow, so it needn't be nearer the real one than the gap without."], "structure": {"origin_choice": 2, "cell": {"a": 4.307, "c": 7.602}, "sites": [["Ac", "2c", 0.25, 0.25, 0.1642], ["O", "2a", 0.75, 0.25, 0], ["Br", "2c", 0.25, 0.25, 0.6363]], "relaxed_in": "r²SCAN", "starting_structure": "a measured one from the Crystallography Open Database"}, "values": {"has_imaginary_modes": false, "highest_frequency_cm-1": 501, "optical_frequencies_at_gamma_cm-1": [85, 85, 91, 91, 91, 112, 113, 113, 149, 281, 281, 313, 389, 389, 430], "highest_longitudinal_frequency_at_gamma_cm-1": 501, "frequencies_at_zone_boundary_cm-1": {"Z": [31, 31, 41, 70, 70, 94, 101, 101, 111, 111, 127, 156, 281, 281, 313, 389, 389, 501], "R": [65, 65, 79, 79, 81, 81, 93, 93, 120, 120, 149, 149, 325, 325, 340, 340, 427, 427], "X": [71, 71, 81, 81, 88, 88, 94, 94, 114, 114, 145, 145, 324, 324, 340, 340, 431, 431], "M": [78, 78, 90, 90, 91, 91, 107, 107, 118, 118, 155, 155, 275, 275, 288, 288, 486, 486], "A": [82, 82, 89, 89, 94, 94, 107, 107, 117, 117, 155, 155, 275, 275, 288, 288, 478, 478]}, "dispersion_cm-1": {"(ζ, 0, 0)": {"ζ = 0": [0, 0, 0, 85, 91, 91, 91, 105, 111, 113, 113, 149, 281, 313, 389, 389, 429, 430], "ζ = 1/8*": [20, 25, 38, 85, 86, 91, 96, 103, 112, 114, 119, 145, 287, 312, 380, 385, 430, 432], "ζ = 1/4*": [41, 48, 69, 82, 86, 88, 90, 107, 113, 123, 126, 138, 301, 310, 360, 375, 430, 435], "ζ = 3/8*": [59, 67, 78, 83, 86, 88, 90, 100, 113, 120, 139, 142, 314, 320, 340, 360, 430, 434], "ζ = 1/2": [71, 71, 81, 81, 88, 88, 94, 94, 114, 114, 145, 145, 324, 324, 340, 340, 431, 431]}, "(ζ, ζ, 0)": {"ζ = 0": [0, 0, 0, 85, 91, 91, 91, 105, 111, 113, 113, 149, 281, 313, 389, 389, 429, 430], "ζ = 1/8*": [28, 31, 54, 82, 85, 94, 100, 103, 110, 116, 124, 142, 279, 310, 376, 377, 436, 438], "ζ = 1/4": [54, 57, 81, 85, 86, 92, 100, 110, 112, 125, 129, 142, 273, 306, 342, 343, 452, 459], "ζ = 3/8*": [73, 74, 83, 87, 88, 100, 104, 105, 117, 120, 147, 151, 271, 296, 297, 306, 475, 478], "ζ = 1/2": [78, 78, 90, 90, 91, 91, 107, 107, 118, 118, 155, 155, 275, 275, 288, 288, 486, 486]}, "(0, 0, ζ)": {"ζ = 0": [0, 0, 0, 85, 85, 91, 91, 111, 113, 113, 128, 149, 281, 281, 313, 389, 389, 500], "ζ = 1/8*": [11, 11, 14, 82, 82, 94, 94, 109, 113, 113, 128, 150, 281, 281, 313, 389, 389, 501], "ζ = 1/4*": [20, 20, 27, 77, 77, 98, 98, 103, 112, 112, 128, 153, 281, 281, 313, 389, 389, 501], "ζ = 3/8*": [28, 28, 37, 72, 72, 97, 100, 100, 111, 111, 127, 155, 281, 281, 313, 389, 389, 501], "ζ = 1/2": [31, 31, 41, 70, 70, 94, 101, 101, 111, 111, 127, 156, 281, 281, 313, 389, 389, 501]}}, "density_of_states": {"bin_width_cm-1": 25, "percent_of_modes": [0, 3, 8, 25, 18, 10, 1, 0, 0, 0, 1, 5, 8, 4, 3, 2, 1, 4, 4, 1]}, "mean_frequency_cm-1": 185, "mean_frequency_by_element_cm-1": {"Ac": 103, "O": 355, "Br": 98}, "debye_temperature_of_the_mean_frequency_K": 356, "widest_gap_cm-1": 114, "branch_groups": [{"branches": 12, "range_cm-1": [0, 156], "kinetic_energy_percent": {"Br": 50, "Ac": 49}}, {"branches": 6, "range_cm-1": [270, 501], "kinetic_energy_percent": {"O": 98}}], "zero_point_energy_meV_per_atom": 34.5, "vibrational_free_energy_meV_per_atom": {"50 K": 34, "100 K": 29, "200 K": 8, "298 K": -24, "600 K": -162, "1000 K": -404}, "vibrational_entropy_J_per_K_mol_atoms": {"50 K": 5.0, "100 K": 13.6, "200 K": 26.3, "298 K": 35.0, "600 K": 51.6, "1000 K": 64.2}, "isochoric_heat_capacity_J_per_K_mol_atoms": {"50 K": 9.1, "100 K": 15.5, "200 K": 20.8, "298 K": 22.8, "600 K": 24.3, "1000 K": 24.7}, "isochoric_specific_heat_at_298_K_J_per_g_K": 0.212, "mean_on_site_force_constant_N_per_m": {"Ac": 175, "O": 124, "Br": 49}, "rms_displacement_along_one_axis_at_298_K_Å": {"Ac": 0.079, "O": 0.09, "Br": 0.11}, "rms_displacement_along_one_axis_at_0_K_Å": {"Ac": 0.03, "O": 0.058, "Br": 0.048}, "rms_displacement_by_axis_at_298_K_Å": {"Ac": {"c": 0.09, "perpendicular to c": 0.073}, "O": {"c": 0.102, "perpendicular to c": 0.083}, "Br": {"c": 0.11, "perpendicular to c": 0.111}}}, "ground_state": {"method": "r²SCAN", "program": "dft", "energy_above_hull_meV_per_atom": 0, "magnetic_order": "none"}, "notes_on_the_results": {"notes": ["The zone's boundary is listed only where a wave doubles the cell. The softest mode there has 87% of its kinetic energy on Ac, and moves the atoms mostly perpendicular to c."]}, "run_times": {"this_property": ["r²SCAN single point, 20 runs: from 8 s (6 atoms, 128 k-points) to 61 s (12 atoms, 64 k-points) on 4 vCPUs (AMD EPYC), summing to 14 min.", "r²SCAN single point, 17 runs (24 atoms, 32 k-points): 33 to 49 s each on 16 vCPUs (AMD EPYC), summing to 11 min.", "r²SCAN DFPT permittivity and Born charges with their ground state (6 atoms, 64 k-points, 64-point k-mesh for the field's response in a reduced basis, 384-point k-mesh for the sum of the electric susceptibility): 98 s on 4 vCPUs (AMD EPYC).", "phonopy, phonon spectrum and thermal properties from given force constants (6 atoms): 2 s on 4 vCPUs (AMD EPYC).", "phonopy, phonon density of states from given force constants (6 atoms): 2 s on 4 vCPUs (AMD EPYC).", "phonopy, phonon dispersion from given force constants (6 atoms): 1 s on 4 vCPUs (AMD EPYC).", "Together these used 4.0 vCPU-hours."]}}